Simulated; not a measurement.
{"formula": "CoTeS", "space_group": "P3m1", "property": "one free layer's structure and bands, and the energy to peel it off the crystal", "method": {"name": "r²SCAN+rVV10", "program": "dft", "known_error": "In our tests its exfoliation energies lay within the wide scatter of measurements for three crystals and 35% under the one measurement for a fourth, and of gapless layers only graphene has been compared, whose work function it put 0.3 eV too low."}, "notes": ["Energies are for each Å² that the layer has in the crystal.", "The layer is polar, so its work functions are for its lower face and then its upper one, by the heights in its structure.", "The layer's values leave out spin–orbit coupling.", "The shortest contact between the crystal's layers is Te–S.", "The layer was relaxed with about 14 Å of vacuum between its images, keeping its symmetry, and wasn't tested for distortions or unstable vibrations. Its cell is converged to about 0.3% by its stress, with any steps made between relaxations in fixed cells.", "The space group and the ground state are the bulk crystal's, as are the sizes of the errors in the later notes, though their warnings about the method hold for the layer too."], "values": {"exfoliation_energy_meV_per_Å2": 33.1, "exfoliation_energy_meV_per_atom": 116, "layer_band_gap_eV": 0.0, "layer_states_at_fermi_level_per_eV_per_atom": 0.36, "layer_work_function_eV": [5.9, 4.55], "layer_step_in_vacuum_level_eV": 1.34, "layer_magnetic_order": "none", "layer_thickness_between_outermost_nuclei_Å": 2.85, "layer_strain_when_freed_percent": -4.3, "layer_spacing_in_the_crystal_Å": 5.35, "shortest_contact_between_layers_Å": 3.44}, "structure": {"free_layer": {"layer_group_in_its_standard_setting": "p3m1", "cell": {"a": 3.329, "b": 3.329, "gamma": 120.0}, "columns": ["element", "x", "y", "height_Å"], "atoms": [["Co", 0.0, 0.0, -0.332], ["Te", 0.6667, 0.3333, 1.426], ["S", 0.3333, 0.6667, -1.426]], "relaxed_in": "r²SCAN+rVV10"}, "bulk_crystal": {"cell": {"a": 3.479, "c": 5.354}, "sites": [["Co", "1a", 0, 0, 0], ["Te", "1b", "1/3", "2/3", 0.2903], ["S", "1c", "2/3", "1/3", 0.8125]], "relaxed_in": "r²SCAN+rVV10", "starting_structure": "a calculated one from the Alexandria database"}}, "ground_state": {"method": "r²SCAN+rVV10", "program": "dft", "energy_above_hull_meV_per_atom": 137, "magnetic_order": "none"}, "run_times": {"this_property": ["r²SCAN+rVV10 single point, 8 runs (3 atoms): from 7 s (289 k-points, cell with vacuum) to 39 s (256 k-points, spin-polarised, cell with vacuum) on 4 vCPUs, summing to 3.2 min.", "r²SCAN+rVV10 single point (3 atoms, 3,328 k-points): 18 s on 16 vCPUs (AMD EPYC).", "r²SCAN+rVV10 relaxation in a fixed cell, 6 runs (3 atoms, 256 k-points, cell with vacuum): from 8 s to 26 s (both of those: 4 steps) on 4 vCPUs, summing to 81 s.", "r²SCAN+rVV10 single point with band energies (3 atoms, 289 k-points, bands at 172 k-points, cell with vacuum): 16 s on 4 vCPUs (AMD EPYC).", "Together these used 24 vCPU-minutes."]}}